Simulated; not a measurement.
{"formula": "NaSmP2S6", "space_group": "P2_1/c", "property": "a lanthanide's 4f levels, the gap with them, and whether a valence holds", "method": {"name": "r²SCAN+U on the 4f shell, starting from the crystal as relaxed in r²SCAN", "program": "our DFT code", "settings": {"U": 5, "valence": 3}, "run_in": "r²SCAN+U, with Sm³⁺ and U = 5 eV", "in_general": "The crystal is recalculated, unmoved, with U on the 4f electrons, their spins usually parallel, without spin–orbit coupling or multiplets. Gaps are mostly too narrow: at U = 5 eV, EuO gets 0.3 eV in its measured cell, against 0.9 measured (Steeneken, arXiv:1203.6771), and less if relaxed without U. Trivalent ions' 4f levels lie too low against anions' states (empty ones by 1.5–2.5 eV in four oxides), widening Ce³⁺'s gaps. Our DFT code or VASP gives the states and their weights on the 4f shell, and our own scripts steer the shell to its valence and read the levels from those weights.", "caveats": ["This method tends to put a trivalent ion's 4f levels too low against an anion's states. At U = 5 eV, measured gaps put that error at 1.5 to 2.5 eV for the empty levels of four oxides. Filled levels seem at least as far off, and the error may be different beside other anions.", "The U of 5 eV was chosen here among published values, partly by the measured gaps of the lanthanides' sesquioxides, which may have included this crystal.", "Our PAW files hold the 4f electrons of Sm in the core, as those of a trivalent ion, so its 4f moments and levels are left out unless a method treats that shell by name."]}, "values": {"band_gap_with_the_4f_electrons_by_r²SCAN+U_in_eV": 0.8, "position_of_the_highest_filled_4f_level_by_r²SCAN+U_in_eV": -5.3, "position_of_the_lowest_empty_4f_level_by_r²SCAN+U_in_eV": 0.8, "whether_the_4f_shell_keeps_its_valence_in_r²SCAN+U": true}, "structure": {"cell": {"a": 11.722, "b": 7.356, "c": 11.123, "beta": 111.6}, "sites": [["Na", "4e", 0.1425, 0.1114, 0.3764], ["Sm", "4e", 0.3473, 0.611, 0.5898], ["P", "4e", 0.1926, 0.6147, 0.2456], ["P", "4e", 0.3243, 0.1031, 0.7484], ["S", "4e", 0.0869, 0.5056, 0.3316], ["S", "4e", 0.1215, 0.6991, 0.0607], ["S", "4e", 0.2189, 0.2037, 0.131], ["S", "4e", 0.3049, 0.6863, 0.8523], ["S", "4e", 0.4065, 0.1866, 0.9348], ["S", "4e", 0.4492, 0.5207, 0.1868]], "relaxed_in": "r²SCAN", "starting_structure": "a measured one from the Crystallography Open Database"}, "notes_on_the_results": {"notes": ["4f levels: our DFT code calculated the crystal again in r²SCAN+U, with U − J = 5 eV on Sm's 4f electrons, which are in the valence, without spin–orbit coupling and without moving an atom. It started Sm as Sm³⁺, 4f⁵, with all 4f spins parallel. Its U acts on the neutral atom's orbitals, made orthogonal to their neighbours'.", "The shell keeps that count. Its empty orbitals take 0.12 electrons more, by mixing with the neighbours' states.", "The highest filled 4f level is centred 5.3 eV below the top of the filled states that are less than half 4f, and the lowest empty one 0.8 eV above that top. This method tends to put a trivalent ion's 4f levels too low against an anion's states. At U = 5 eV, measured gaps put that error at 1.5 to 2.5 eV for the empty levels of four oxides. Filled levels seem at least as far off, and the error may be different beside other anions.", "Band gap with the 4f electrons: 0.80 eV, from states that are 0% 4f to states that are 95% 4f. Between the states that are less than half 4f, it is about 3.1 eV.", "The spin moment on Sm, by Hirshfeld's partition, is 5.11 μB, and the net spin moment 5.00 μB per formula unit. By Hund's rules the free ion has an orbital moment too, which is left out here, and which opposes the spin, for J = 5/2 and gJ = 0.71 μB.", "Which orbitals start filled was chosen by a search in PBEsol+U, which doesn't prove that no filling is lower.", "That search and a first r²SCAN+U run were in our DFT code. The final run began from the first one's filling, and was free to descend from it to a nearby lower state.", "Our comparisons with measurement were made on an earlier build, with other PAW data, and haven't been repeated on this one."]}, "run_times": {"this_calculation": ["Our DFT code, r²SCAN+U ground state and band edges, after a search of 4f occupations in PBEsol+U (40 atoms, 12 k-points, spin-polarised): 14 min on 32 vCPUs (Intel Xeon).", "Our DFT code, r²SCAN+U ground state and band edges, from the first run's 4f occupations (40 atoms, 12 k-points, spin-polarised): 29 s on 16 vCPUs (Intel Xeon).", "Together these used 7.6 vCPU-hours."]}}